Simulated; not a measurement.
{"formula": "Ag2AsS2", "space_group": "C2/m", "property": "plasma frequency and Fermi velocity", "method": {"name": "r²SCAN", "program": "The DFT code and BoltzTraP2 26.3.1", "known_error": "In our tests on 28 metals, its plasma frequencies missed the measured ones by 13% in the median and were mostly too high, most of all in the magnets Fe and FeSn, at 1.7 and 2.6 times the measured."}, "notes": ["BoltzTraP2 interpolated the bands from 702 irreducible k-points. The sums over the Fermi surface are at 300 K, without spin–orbit coupling. The plasma frequency is Drude's, unscreened. All electrons are taken to have one mean free path λ, which isn't calculated. Correlations that make electrons heavier are left out."], "caution": "Some of these results are doubtful; see the notes after them.", "values": {"plasma_frequency_eV": 2.32, "rms_fermi_velocity_1e5_m_per_s": 5.99, "resistivity_times_mean_free_path_1e-16_ohm_m2": 55.1, "lowest_plasma_frequency_eV": 0.41, "highest_plasma_frequency_eV": 3.96, "resistivity_times_mean_free_path_along_best_axis_1e-16_ohm_m2": 18.9, "resistivity_times_mean_free_path_along_worst_axis_1e-16_ohm_m2": null}, "structure": {"cell": {"a": 13.83, "b": 3.966, "c": 8.89, "beta": 110.08}, "sites": [["Ag", "4i", 0.0826, 0, 0.3962], ["Ag", "4i", 0.3297, 0, 0.975], ["As", "4i", 0.3471, 0, 0.3969], ["S", "4i", 0.193, 0, 0.2056], ["S", "4i", 0.453, 0, 0.2559]], "relaxed_in": "r²SCAN", "starting_structure": "a calculated one from the Alexandria database"}, "ground_state": {"method": "r²SCAN", "program": "dft", "energy_above_hull_meV_per_atom": 61, "magnetic_order": "none"}, "notes_on_the_results": {"notes": ["The plasma frequency is 3.96 eV along b, 0.49 at 2° from a and 0.41 at 2° from the normal to the ab plane, with a root mean square of 2.32. On their own k-mesh, these sums have 0.13 states per eV and atom at the Fermi level.", "The resistivity times λ is 18.9 × 10⁻¹⁶ Ω m² along b, 1200 at 3° from a and 1700 at 3° from the normal to the ab plane, with a harmonic mean of 55.1. A product of over 999 isn't given as a value, since it is only rough, and the k-mesh's noise can make it far too low.", "Its free electrons move almost only along one direction. Such a metal often opens a gap by a Peierls distortion, which needs a larger cell or less symmetry than the relaxation allows.", "The remaining notes are on the crystal's structure and ground state.", "The crystal lies 61 meV per atom above another structure of this formula, one from the Materials Project in space group Pc."]}, "run_times": {"this_property": ["r²SCAN single point with band energies, 5 runs (10 atoms, 225 k-points): from 11 s (bands at 109 k-points) to 22 s (bands at 702 k-points) on 16 vCPUs (AMD EPYC), summing to 79 s.", "BoltzTraP2, band interpolation and Boltzmann transport, 3 runs (10 atoms, 3 bands): from 2 s (109 irreducible k-points) to 4 s (702 irreducible k-points) on 4 vCPUs (Intel Xeon), summing to 8 s.", "Together these used 22 vCPU-minutes."]}}